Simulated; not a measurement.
{"formula": "Cs2NaTl3Cl6", "space_group": "C2/m", "property": "orbital make-up of the electronic states", "method": {"name": "r²SCAN+rVV10, with Löwdin's projections of the states", "program": "our DFT code", "known_error": "In our tests on 61 crystals, our DFT code and VASP agreed within 0.05 eV on a centre and 1 point on a share nine times in ten, but another choice of orbitals often changes a share by 10 to 60% of itself, and typically moves a centre by 0.1 eV, or by 0.3 for an early metal's d and 0.7 for a metal's p."}, "notes": ["Our DFT code projects the states on free atoms' orbitals, made orthogonal by Löwdin's method, and our own script averages over energy, so counts and shares are approximate.", "A shell's centre is the mean energy of the middle 80% of its filled states, over all its element's atoms, and its marks are the means around their 10% and 90% points. Its count includes its share of the bonds, so a formally empty shell has one too.", "Energies are from the valence-band top, and states are counted down to −17 eV. A shell may have gaps between its marks, so its centre is a mean and needn't be a level. Weight in a distant band can pull a mark far out, and the centre too.", "The shares of the highest filled and the lowest empty state are means over any states that are degenerate with them. Those within 0.3 eV can differ, since a flatter band nearby can outweigh that state.", "The rest of the states lies in shells that aren't named, such as most elements' outer s, or in no orbital, as between the atoms. Most metals' empty p shells aren't projected on, so their neighbours' counts and shares take in part of that weight.", "The empty d shell of Cs isn't projected on, so the other atoms' shares take in part of that weight.", "These states are calculated without spin–orbit coupling, which would split Cs 5p and Tl 6p.", "The remaining notes are on the crystal's structure and ground state.", "Without spin–orbit coupling, the gap in r²SCAN+rVV10 of a halide of Tl or Pb is typically about 10% too narrow.", "With spin–orbit coupling a gap in r²SCAN+rVV10 is usually too narrow, so it needn't be nearer the real one than the gap without."], "structure": {"cell": {"a": 8.044, "b": 13.74, "c": 7.644, "beta": 109.89}, "sites": [["Cs", "4g", 0, 0.3354, 0], ["Na", "2a", 0, 0, 0], ["Tl", "2d", 0, 0.5, 0.5], ["Tl", "4h", 0, 0.1689, 0.5], ["Cl", "4i", 0.2061, 0, 0.7339], ["Cl", "8j", 0.2201, 0.142, 0.2386]], "relaxed_in": "r²SCAN+rVV10", "starting_structure": "a calculated one from the Alexandria database"}, "values": {"filled_shells": {"Cs 5p": {"electrons_per_atom": 6.0, "centre_eV": -6.7, "lower_mark_eV": -6.8, "upper_mark_eV": -6.2}, "Tl 6s": {"electrons_per_atom": 1.9, "centre_eV": -3.06, "lower_mark_eV": -4.1, "upper_mark_eV": -0.1}, "Tl 6p": {"electrons_per_atom": 0.8, "centre_eV": null, "lower_mark_eV": null, "upper_mark_eV": -1.3}, "Cl 3p": {"electrons_per_atom": 5.6, "centre_eV": -1.41, "lower_mark_eV": -2.6, "upper_mark_eV": -0.5}}, "shares_within_0.3_eV_of_the_valence_band_top_percent": {"Cl 3p": 69, "Tl 6s": 28, "Tl 6p": 1, "the rest": 2}, "shares_within_0.3_eV_of_the_conduction_band_bottom_percent": {"Tl 6p": 70, "Cl 3p": 3, "the rest": 27}, "shares_of_the_highest_filled_state_percent": {"Cl 3p": 71, "Tl 6s": 26, "Tl 6p": 1, "the rest": 2}, "shares_of_the_lowest_empty_state_percent": {"Tl 6p": 67, "Cl 3p": 1, "the rest": 32}}, "ground_state": {"method": "r²SCAN+rVV10", "program": "our DFT code", "energy_above_hull_meV_per_atom": 58, "magnetic_order": "none"}, "notes_on_the_results": {"notes": ["Part of Tl 6p lies far down, among the s bands, which pull its lower mark down to −13.7 eV, and can pull its centre too, which comes out at −3.90 eV, so neither is given as a value.", "The highest energy at which Cs 5p holds most of the states is −6.53 eV, and the next band begins 2.30 eV above that."]}, "run_times": {"this_property": ["Our DFT code, r²SCAN+rVV10 single point with density of states (12 atoms, 4×4×4 k-mesh, 648-point k-mesh for the density of states): 23 s on 16 vCPUs (AMD EPYC)."]}}